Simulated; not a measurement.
{"formula": "Li3TlIn2O6", "space_group": "C2/m", "property": "relaxed structure and formation energy", "method": {"name": "r²SCAN", "program": "dft", "known_error": "On oxides and halides in our tests, it missed measured formation enthalpies by 0.07 eV per atom and volumes by 1% on average. Its competing phases and elements may have used any of our builds. Put on one zero, their energies agreed within 0.13 meV per atom in nine of ten, but about one magnetic run in fifty ended in another state."}, "notes": ["A learned potential took the relaxation's first steps, and DFT finished it. No distortion of lower symmetry was looked for, except any that an order of spins or orbitals brings, so the crystal may be unstable against one.", "The values with spin–orbit coupling rest on a further run, with no atom moved. All the others leave it out.", "The hull is built from a list of measured and predicted phases of these elements, in the same method. Most of those were relaxed by a learned potential and then loosely by DFT, which in a few left the potential's cell as it was.", "Without spin–orbit coupling, which lowers free atoms of Tl, Pb, Bi and Po, the cohesive energy is too high.", "A label such as Li1 counts that element's sites, in the structure's order.", "The formation energy is relative to bcc Li, hcp Tl, tetragonal In and O₂ molecules.", "Our list of phases has no other structure of this formula, so none was compared.", "The gap of an oxide of Zn, Cd, In or tetravalent Sn in r²SCAN is often half the real one."], "values": {"formation_energy_eV_per_atom": -1.695, "energy_above_hull_meV_per_atom": 31, "cohesive_energy_eV_per_atom": 4.08, "band_gap_eV": 2.15, "gap_is_direct": false, "least_direct_gap_eV": 2.29, "density_g_per_cm3": 6.78, "volume_Å3_per_atom": 11.25, "magnetic_order": "none", "formation_energy_with_spin_orbit_eV_per_atom": -1.687, "band_gap_with_spin_orbit_eV": 2.15, "least_direct_gap_with_spin_orbit_eV": 2.27, "dimensions_of_bonding": 3, "is_polar": false, "nearest_neighbours_Å": {"Li–O": 2.15, "In–O": 2.19, "Tl–O": 2.28}, "neighbours": {"Li1": "6 O (2 at 2.18 and 4 at 2.30 Å) [LiO₆ octahedron, angles 87 to 93°]", "Li2": "6 O (2 at 2.15, 2 at 2.27 and 2 at 2.36 Å) [LiO₆ octahedron, angles 87 to 94°]", "Tl": "6 O (2 at 2.28 and 4 at 2.29 Å) [TlO₆ octahedron, angles 86 to 94°]", "In": "6 O at 2.19 Å [InO₆ octahedron, angles 86 to 92°]", "O1": "3 Li (1 at 2.18 and 2 at 2.36 Å), 2 In at 2.19 Å and 1 Tl at 2.28 Å", "O2": "3 Li (1 at 2.15, 1 at 2.27 and 1 at 2.30 Å), 2 In at 2.19 Å and 1 Tl at 2.29 Å"}, "shortest_distances_of_other_pairs_Å": {"Li–In": 3.08, "Li–Tl": 3.13, "Li–Li": 3.13, "Tl–In": 3.21, "In–In": 3.22}, "lowest_mixture_of_other_formulas": [{"formula": "LiInO2", "space_group": "I4_1/amd", "share_of_atoms": 0.667, "formation_energy_eV_per_atom": -1.95, "structure_is_from": "the Materials Project"}, {"formula": "LiTlO2", "space_group": "P4/nmm", "share_of_atoms": 0.333, "formation_energy_eV_per_atom": -1.279, "structure_is_from": "our own calculations"}], "energy_above_that_mixture_meV_per_atom": 31}, "structure": {"cell": {"a": 5.559, "b": 9.675, "c": 5.337, "beta": 109.87}, "sites": [["Li", "2a", 0, 0, 0], ["Li", "4g", 0, 0.3248, 0], ["Tl", "2d", 0, 0.5, 0.5], ["In", "4h", 0, 0.1663, 0.5], ["O", "4i", 0.2327, 0, 0.7428], ["O", "8j", 0.2479, 0.1734, 0.2573]], "relaxed_in": "r²SCAN", "before_relaxation": {"source": "a calculated one from the Alexandria database", "space_group": "C2/m", "cell": {"a": 5.634, "b": 9.778, "c": 5.427, "beta": 110.08}, "sites": [["Li", "2a", 0, 0, 0], ["Li", "4g", 0, 0.3277, 0], ["Tl", "2d", 0, 0.5, 0.5], ["In", "4h", 0, 0.1663, 0.5], ["O", "4i", 0.2345, 0, 0.7442], ["O", "8j", 0.2467, 0.1731, 0.2569]]}}, "notes_on_the_results": {"notes": ["Through its 6 O, each Li shares edges with 6 Li, 2 Tl and 4 In, and corners with 2 Tl and 4 In. Through its 6 O, Tl shares edges with 6 Li and 6 In, and corners with 6 Li. Through its 6 O, In shares edges with 6 Li, 3 Tl and 3 In, and corners with 6 Li.", "No moments survive from a start with parallel spins.", "The band gap is indirect, from a point near k = (0.49, 0.05, −0.65) to Γ. The least direct gap lies at Γ. Here k is in the reciprocal axes of the conventional cell."]}, "run_times": {"relaxation_and_ground_state": ["The learned potential PET-MAD, first guess at the structure, which DFT may not use (12 atoms): 10 s on 4 vCPUs (AMD EPYC).", "r²SCAN single point, 3 runs (12 atoms): from 4 s (40 k-points) to 16 s (288 k-points) on 4 vCPUs, summing to 30 s.", "r²SCAN relaxation (12 atoms, 80 k-points, 6 steps): 10 s on 4 vCPUs (AMD EPYC).", "r²SCAN single point with band energies (12 atoms, 80 k-points, bands at 146 k-points): 7 s on 16 vCPUs (Intel Xeon).", "r²SCAN single point with band energies, 2 runs (12 atoms, 80 k-points): 6 s (bands at 15 k-points) and 7 s (bands at 32 k-points) on 4 vCPUs (Intel Xeon).", "r²SCAN+SOC single point with band energies (12 atoms, 40 k-points, bands at 11 k-points): 4 s on 16 vCPUs (AMD EPYC).", "Together these used 7.1 vCPU-minutes."]}}